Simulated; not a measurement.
{"material": "Ir(001) on LiCl(110) (rock salt structure)", "family": "metal films on oxides and halides", "design": {"metal": "Ir(001)", "substrate": "LiCl(110)"}, "interface": "Ir(001) on LiCl(110) (rock salt structure)", "metal_structure": "fcc", "model": "A clean film on a clean face, at 0 K. It is strained to a common cell with at least six of its atoms to a layer, and never to a smaller one or a multiple of that, even where the two lattices match, so it usually meets the face at many different sites. The work of adhesion is the work to part them, or twice the metal's surface energy if that is less. The contact angle follows from it by the Young–Dupré equation.", "method": "r²SCAN+rVV10 with PAW at 450 eV, in the DFT code. The learned potential PET-MAD searched for the face's reconstruction and the film's placing, and DFT relaxed the lowest that it found, with the ceramic's lower half held and the film's outer layers rigid. There is no dipole correction. Each material's crystal and surface energy, and an insulator's band edges, were calculated once beforehand, and aren't among this design's timed runs.", "check_against_measurements": {"summary": "The work of adhesion was compared with published wetting, mostly read at second hand (Harding 1970, Ogino 1973, Li 1992, Gladkikh 2015, and others). Nearly all is of liquid drops, whose works were divided by 0.78, the median ratio of the liquids' measured tensions to the calculated surface energies. On 46 pairs, changes were 0.73 J/m² off, against 0.84 for predicting none, but changes of substrate alone were no better than predicting none, and Fe, Co and Ni on silica came out about 1 J/m² too low. So the least change is supported only for a change of metal. A single contact angle, fitted to all pairs, does better, at 0.60. Pairs that reacted in the laboratory were left out, though some are allowed here, such as Ti on MgO. The angle was not scored, and the height and the barrier are unchecked. Three pairs that were found later, on Y₂O₃ and BaTiO₃, were missed by 0.4 to 0.6 J/m², and leave those figures nearly as they are. Only 16 of the listed crystals were compared, so the rest are unchecked, as are films of Sb, Bi and compounds.", "properties": {"work of adhesion": {"bar": "missed, with an error in a change of 0.73 J/m² where at most 0.45 was allowed, and 73% of signs right where 80% were needed", "least_change_taken_as_resolved": "0.8 J/m²"}}, "failed": {"a work of adhesion's change between two substrates": "an error in a change of 0.68 J/m², against a bar of 0.45 and 0.60 for predicting no change"}}, "work_of_adhesion_J_per_m2": 0.8, "work_to_part_J_per_m2": 0.8, "work_to_part_before_sides_relax_J_per_m2": 0.95, "work_to_part_by_PET_MAD_J_per_m2": 0.31, "given_back_as_sides_relax_J_per_m2": {"film": 0.05, "ceramic": 0.1}, "contact_angle_degrees": 141, "metal_surface_energy_J_per_m2": 3.55, "ceramic_surface_energy_mean_of_both_faces_J_per_m2": 0.5, "first_layer_above_highest_ceramic_atom_angstrom": 2.32, "first_layer_to_nearest_ceramic_atom": {"Ir–Cl": {"least_angstrom": 2.47, "mean_angstrom": 3.05, "film_atoms": 15, "film_atoms_near_the_least": 7, "near_means_within_angstrom": 0.35}, "Ir–Li": {"least_angstrom": 2.64, "mean_angstrom": 3.02, "film_atoms": 15, "film_atoms_near_the_least": 8, "near_means_within_angstrom": 0.35}}, "in_the_top_angstrom_of_a_cell_of_the_bare_face": "1 Cl and 1 Li", "area_angstrom2": 109.5, "film_principal_strains": [0.0262, -0.0325], "angle_as_laid_between_film_shortest_in_plane_bond_and_face_shortest_repeat_degrees": 7.3, "k_mesh": [4, 2, 1], "electron_barrier_with_HSE06_edges_eV": 4.07, "ceramic_HSE06_gap_on_its_mesh_eV": 7.91, "barrier_range_over_the_middle_atoms_eV": 0.3, "barrier_definition": "The bulk's HSE06 conduction edge, lined up on the electrostatic potential at the slab's middle atoms, less the slab's r²SCAN+rVV10 Fermi level. The range is the span of those atoms' line-ups. That span is between single sites of a thin, relaxed slab, and isn't the mean's error. In 173 test designs the innermost atoms alone moved the mean by at most about 0.25 eV.", "bulk_HSE06_and_r2SCAN_edges_seconds_on_16_CPUs": 10, "crystals": ["LiCl is indexed in Fm-3m, with a = 5.080 Å, as DFT relaxed it. It started from the Crystallography Open Database's entry 1010326, which PET-MAD relaxed first."], "structure_relaxed_by_PET_MAD": {"cell_angstrom": [[3.592, 5.08, 0.0], [-14.368, 10.16, 0.0], [0.0, 0.0, 26.393]], "elements": ["Cl", "Cl", "Cl", "Cl", "Cl", "Cl", "Li", "Li", "Li", "Li", "Li", "Li", "Cl", "Cl", "Cl", "Cl", "Cl", "Cl", "Li", "Li", "Li", "Li", "Li", "Li", "Cl", "Cl", "Cl", "Cl", "Cl", "Cl", "Li", "Li", "Li", "Li", "Li", "Li", "Cl", "Cl", "Cl", "Cl", "Cl", "Cl", "Li", "Li", "Li", "Li", "Li", "Li", "Cl", "Cl", "Cl", "Cl", "Cl", "Cl", "Li", "Li", "Li", "Li", "Li", "Li", "Ir", "Ir", "Ir", "Ir", "Ir", "Ir", "Ir", "Ir", "Ir", "Ir", "Ir", "Ir", "Ir", "Ir", "Ir", "Ir", "Ir", "Ir", "Ir", "Ir", "Ir", "Ir", "Ir", "Ir", "Ir", "Ir", "Ir", "Ir", "Ir", "Ir", "Ir", "Ir", "Ir", "Ir", "Ir", "Ir", "Ir", "Ir", "Ir", "Ir", "Ir", "Ir", "Ir", "Ir", "Ir", "Ir", "Ir", "Ir", "Ir", "Ir", "Ir", "Ir", "Ir", "Ir", "Ir", "Ir", "Ir", "Ir", "Ir", "Ir"], "positions_angstrom": [[-10.784, 12.697, 5.5], [-7.192, 7.617, 5.5], [-7.192, 12.697, 5.5], [-3.6, 7.617, 5.5], [-0.008, 2.537, 5.5], [-0.008, 7.617, 5.5], [-10.781, 10.146, 5.786], [-3.597, 10.146, 5.786], [-7.189, 10.146, 5.786], [-3.597, 5.066, 5.786], [-10.781, 15.226, 5.786], [-0.005, 5.066, 5.786], [-8.986, 10.158, 7.337], [-5.394, 5.078, 7.337], [-5.394, 10.158, 7.337], [-1.802, 5.078, 7.337], [-12.578, 10.158, 7.337], [1.79, 5.078, 7.337], [-8.997, 12.692, 7.188], [-5.405, 7.612, 7.188], [-8.997, 7.612, 7.188], [-1.813, 7.612, 7.188], [1.779, 2.533, 7.188], [-1.813, 2.533, 7.188], [-10.776, 12.7, 9.146], [-7.184, 7.62, 9.146], [-10.776, 7.62, 9.146], [-3.592, 7.62, 9.146], [0.0, 2.54, 9.146], [-3.592, 2.54, 9.146], [-10.776, 10.16, 9.146], [-7.184, 5.08, 9.146], [-7.184, 10.16, 9.146], [-3.592, 5.08, 9.146], [0.0, 0.0, 9.146], [0.0, 5.08, 9.146], [-9.002, 10.116, 10.996], [-5.372, 5.116, 10.994], [-5.389, 10.159, 10.941], [-1.81, 5.174, 10.993], [-12.571, 10.054, 10.996], [1.794, 5.074, 10.969], [-8.968, 12.637, 10.884], [-5.369, 7.652, 10.864], [-9.002, 7.588, 10.871], [-1.806, 7.672, 10.884], [1.788, 2.527, 10.893], [-1.794, 2.544, 10.9], [-10.956, 12.583, 12.728], [-7.202, 7.62, 12.913], [-7.043, 12.52, 12.708], [-3.756, 7.788, 12.703], [-0.014, 2.54, 12.668], [0.152, 7.711, 12.727], [-10.804, 10.106, 12.784], [-3.537, 10.15, 12.644], [-7.221, 10.154, 12.629], [-3.583, 5.125, 12.771], [-10.743, 15.179, 12.632], [-0.036, 5.12, 12.622], [-3.829, 11.266, 15.125], [-4.346, 8.58, 15.097], [-1.202, 10.915, 15.22], [-6.494, 11.678, 15.093], [-3.421, 14.071, 15.116], [-8.665, 14.7, 15.202], [-9.128, 11.983, 15.242], [-6.047, 14.426, 15.223], [-11.294, 15.045, 15.227], [-8.151, 17.401, 15.131], [-13.466, 18.098, 15.129], [-13.916, 15.377, 15.227], [-10.809, 17.746, 15.1], [-16.08, 18.435, 15.243], [-12.95, 20.803, 15.203], [-2.304, 12.516, 17.036], [-2.805, 9.81, 17.053], [-3.266, 7.084, 17.053], [-4.945, 12.828, 17.038], [-5.42, 10.131, 16.932], [-7.1, 15.906, 17.081], [-7.574, 13.181, 17.053], [-8.034, 10.454, 17.048], [-9.716, 16.27, 17.017], [-10.21, 13.529, 17.071], [-11.898, 19.237, 17.017], [-12.359, 16.594, 17.04], [-12.848, 13.834, 17.042], [-14.515, 19.6, 17.079], [-14.997, 16.897, 17.072], [-3.865, 11.318, 18.976], [-4.344, 8.609, 18.976], [-1.231, 10.98, 18.976], [-6.499, 11.657, 18.976], [-3.386, 14.028, 18.976], [-8.654, 14.705, 18.976], [-9.133, 11.996, 18.976], [-6.02, 14.366, 18.976], [-11.288, 15.043, 18.976], [-8.175, 17.414, 18.976], [-13.443, 18.091, 18.976], [-13.922, 15.382, 18.976], [-10.809, 17.753, 18.976], [-16.078, 18.43, 18.976], [-12.964, 20.801, 18.976], [-2.308, 12.504, 20.893], [-2.787, 9.794, 20.893], [-3.266, 7.085, 20.893], [-4.942, 12.842, 20.893], [-5.421, 10.133, 20.893], [-7.098, 15.89, 20.893], [-7.576, 13.181, 20.893], [-8.055, 10.472, 20.893], [-9.732, 16.229, 20.893], [-10.211, 13.52, 20.893], [-11.887, 19.277, 20.893], [-12.366, 16.567, 20.893], [-12.845, 13.858, 20.893], [-14.521, 19.615, 20.893], [-15.0, 16.906, 20.893]]}, "structure_relaxed_by_DFT": {"cell_angstrom": [[3.592, 5.08, 0.0], [-14.368, 10.16, 0.0], [0.0, 0.0, 26.393]], "elements": ["Cl", "Cl", "Cl", "Cl", "Cl", "Cl", "Li", "Li", "Li", "Li", "Li", "Li", "Cl", "Cl", "Cl", "Cl", "Cl", "Cl", "Li", "Li", "Li", "Li", "Li", "Li", "Cl", "Cl", "Cl", "Cl", "Cl", "Cl", "Li", "Li", "Li", "Li", "Li", "Li", "Cl", "Cl", "Cl", "Cl", "Cl", "Cl", "Li", "Li", "Li", "Li", "Li", "Li", "Cl", "Cl", "Cl", "Cl", "Cl", "Cl", "Li", "Li", "Li", "Li", "Li", "Li", "Ir", "Ir", "Ir", "Ir", "Ir", "Ir", "Ir", "Ir", "Ir", "Ir", "Ir", "Ir", "Ir", "Ir", "Ir", "Ir", "Ir", "Ir", "Ir", "Ir", "Ir", "Ir", "Ir", "Ir", "Ir", "Ir", "Ir", "Ir", "Ir", "Ir", "Ir", "Ir", "Ir", "Ir", "Ir", "Ir", "Ir", "Ir", "Ir", "Ir", "Ir", "Ir", "Ir", "Ir", "Ir", "Ir", "Ir", "Ir", "Ir", "Ir", "Ir", "Ir", "Ir", "Ir", "Ir", "Ir", "Ir", "Ir", "Ir", "Ir"], "positions_angstrom": [[-10.784, 12.697, 5.5], [-7.192, 7.617, 5.5], [-7.192, 12.697, 5.5], [-3.6, 7.617, 5.5], [-0.008, 2.537, 5.5], [-0.008, 7.617, 5.5], [-10.781, 10.146, 5.786], [-3.597, 10.146, 5.786], [-7.189, 10.146, 5.786], [-3.597, 5.066, 5.786], [-10.781, 15.226, 5.786], [-0.005, 5.066, 5.786], [-8.986, 10.158, 7.337], [-5.394, 5.078, 7.337], [-5.394, 10.158, 7.337], [-1.802, 5.078, 7.337], [-12.578, 10.158, 7.337], [1.79, 5.078, 7.337], [-8.997, 12.692, 7.188], [-5.405, 7.612, 7.188], [-8.997, 7.612, 7.188], [-1.813, 7.612, 7.188], [1.779, 2.533, 7.188], [-1.813, 2.533, 7.188], [-10.776, 12.7, 9.146], [-7.184, 7.62, 9.146], [-10.776, 7.62, 9.146], [-3.592, 7.62, 9.146], [0.0, 2.54, 9.146], [-3.592, 2.54, 9.146], [-10.776, 10.16, 9.146], [-7.184, 5.08, 9.146], [-7.184, 10.16, 9.146], [-3.592, 5.08, 9.146], [0.0, 0.0, 9.146], [0.0, 5.08, 9.146], [-9.014, 10.115, 10.955], [-5.359, 5.117, 10.95], [-5.388, 10.156, 10.912], [-1.801, 5.164, 10.949], [-12.576, 10.064, 10.951], [1.793, 5.074, 10.923], [-8.974, 12.635, 10.973], [-5.394, 7.657, 10.922], [-8.982, 7.577, 10.929], [-1.81, 7.672, 10.972], [1.786, 2.532, 10.906], [-1.797, 2.539, 10.904], [-10.949, 12.595, 12.68], [-7.198, 7.614, 12.826], [-7.068, 12.5, 12.671], [-3.724, 7.803, 12.669], [-0.013, 2.529, 12.598], [0.15, 7.702, 12.672], [-10.828, 10.142, 12.763], [-3.504, 10.152, 12.644], [-7.25, 10.145, 12.627], [-3.558, 5.084, 12.758], [-10.733, 15.239, 12.627], [-0.045, 5.076, 12.616], [-3.852, 11.257, 15.108], [-4.349, 8.583, 15.083], [-1.214, 10.933, 15.174], [-6.492, 11.682, 15.082], [-3.398, 14.089, 15.104], [-8.669, 14.708, 15.169], [-9.127, 11.991, 15.198], [-6.037, 14.413, 15.176], [-11.291, 15.051, 15.204], [-8.17, 17.4, 15.101], [-13.448, 18.102, 15.099], [-13.92, 15.374, 15.205], [-10.809, 17.752, 15.07], [-16.08, 18.432, 15.199], [-12.951, 20.796, 15.171], [-2.308, 12.511, 16.975], [-2.793, 9.81, 17.003], [-3.266, 7.083, 16.986], [-4.942, 12.833, 16.976], [-5.421, 10.133, 16.932], [-7.093, 15.898, 17.012], [-7.577, 13.18, 16.986], [-8.05, 10.453, 17.002], [-9.721, 16.266, 16.979], [-10.215, 13.519, 17.001], [-11.896, 19.237, 16.979], [-12.363, 16.59, 16.988], [-12.846, 13.834, 16.989], [-14.525, 19.604, 17.011], [-14.995, 16.904, 17.003], [-3.864, 11.317, 18.929], [-4.343, 8.608, 18.929], [-1.23, 10.979, 18.929], [-6.499, 11.656, 18.929], [-3.386, 14.027, 18.929], [-8.654, 14.704, 18.929], [-9.133, 11.995, 18.929], [-6.02, 14.365, 18.929], [-11.288, 15.042, 18.929], [-8.175, 17.413, 18.929], [-13.443, 18.09, 18.929], [-13.922, 15.381, 18.929], [-10.809, 17.752, 18.929], [-16.077, 18.429, 18.929], [-12.964, 20.8, 18.929], [-2.308, 12.503, 20.846], [-2.787, 9.793, 20.846], [-3.266, 7.084, 20.846], [-4.942, 12.841, 20.846], [-5.421, 10.132, 20.846], [-7.097, 15.889, 20.846], [-7.576, 13.18, 20.846], [-8.055, 10.471, 20.846], [-9.731, 16.228, 20.846], [-10.21, 13.519, 20.846], [-11.887, 19.276, 20.846], [-12.366, 16.566, 20.846], [-12.844, 13.857, 20.846], [-14.521, 19.614, 20.846], [-15.0, 16.905, 20.846]]}, "run_times": ["search of a film's placings with PET-MAD (120 atoms): 74 s on 16 vCPUs (AMD EPYC).", "r²SCAN+rVV10 relaxation of a slab, 5 runs (60 to 120 atoms): 40 to 203 s each on 16 vCPUs (AMD EPYC).", "r²SCAN+rVV10 levels of a slab (120 atoms): 65 s on 16 vCPUs (AMD EPYC)."]}